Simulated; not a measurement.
{"formula": "C23H19N3S2", "space_group": "C2", "property": "orbital make-up of the electronic states", "method": {"name": "r²SCAN+rVV10, with Löwdin's projections of the states", "program": "our DFT code", "known_error": "In our tests on 61 crystals, our DFT code and VASP agreed within 0.05 eV on a centre and 1 point on a share nine times in ten, but another choice of orbitals often changes a share by 10 to 60% of itself, and typically moves a centre by 0.1 eV, or by 0.3 for an early metal's d and 0.7 for a metal's p."}, "notes": ["Our DFT code projects the states on free atoms' orbitals, made orthogonal by Löwdin's method, and our own script averages over energy, so counts and shares are approximate.", "A shell's centre is the mean energy of the middle 80% of its filled states, over all its element's atoms, and its marks are the means around their 10% and 90% points. Its count includes its share of the bonds, so a formally empty shell has one too.", "What a shell has below the lowest energy that is counted, as in the 2s bands of N, O and F, is left out, so its count can be short.", "Energies are from the valence-band top, and states are counted down to −12 eV. A shell may have gaps between its marks, so its centre is a mean and needn't be a level. Weight in a distant band can pull a mark far out, and the centre too.", "The shares of the highest filled and the lowest empty state are means over any states that are degenerate with them. Those within 0.3 eV can differ, since a flatter band nearby can outweigh that state.", "The rest of the states lies in shells that aren't named, such as most elements' outer s, or in no orbital, as between the atoms.", "The remaining notes are on the crystal's structure and ground state.", "In a crystal of molecules, the gap in r²SCAN+rVV10 was typically 35 to 45% narrower than by G₀W₀ in our tests."], "values": {"filled_shells": {"C 2p": {"electrons_per_atom": 2.8, "centre_eV": -4.7, "lower_mark_eV": -9.2, "upper_mark_eV": -0.9}, "H 1s": {"electrons_per_atom": 0.7, "centre_eV": -5.51, "lower_mark_eV": -9.7, "upper_mark_eV": -2.6}, "N 2p": {"electrons_per_atom": 3.5, "centre_eV": -3.4, "lower_mark_eV": -8.6, "upper_mark_eV": -0.7}, "S 3p": {"electrons_per_atom": 4.0, "centre_eV": -2.43, "lower_mark_eV": -6.6, "upper_mark_eV": -0.1}}, "shares_within_0.3_eV_of_the_valence_band_top_percent": {"S 3p": 53, "C 2p": 23, "N 2p": 18, "H 1s": 4, "the rest": 2}, "shares_within_0.3_eV_of_the_conduction_band_bottom_percent": {"C 2p": 62, "N 2p": 28, "S 3p": 4, "H 1s": 1, "the rest": 5}, "shares_of_the_highest_filled_state_percent": {"S 3p": 54, "C 2p": 22, "N 2p": 18, "H 1s": 4, "the rest": 2}, "shares_of_the_lowest_empty_state_percent": {"C 2p": 66, "N 2p": 23, "S 3p": 4, "H 1s": 1, "the rest": 6}}, "structure": {"cell": {"a": 22.947, "b": 7.492, "c": 5.464, "beta": 102.39}, "sites": [["C", "2a", 0, 0, 0], ["C", "4c", 0.03, 0.2798, 0.8576], ["C", "4c", 0.0308, 0.0938, 0.8492], ["C", "4c", 0.0643, 0.3861, 0.7116], ["C", "4c", 0.1026, 0.638, 0.4914], ["C", "4c", 0.1306, 0.4523, 0.4716], ["C", "4c", 0.1861, 0.9331, 0.1247], ["C", "4c", 0.1948, 0.4417, 0.6174], ["C", "4c", 0.2016, 0.0182, 0.3562], ["C", "4c", 0.2106, 0.3582, 0.8498], ["C", "4c", 0.2301, 0.8536, 0.0221], ["C", "4c", 0.2391, 0.522, 0.5158], ["H", "2a", 0, 0.8554, 0], ["H", "4c", 0.0553, 0.0279, 0.7264], ["H", "4c", 0.0679, 0.6663, 0.3253], ["H", "4c", 0.1302, 0.4262, 0.2739], ["H", "4c", 0.1356, 0.7447, 0.5203], ["H", "4c", 0.1398, 0.9277, 0.0263], ["H", "4c", 0.1676, 0.0805, 0.4382], ["H", "4c", 0.177, 0.2925, 0.9299], ["H", "4c", 0.2188, 0.7857, 0.8431], ["H", "4c", 0.2273, 0.5874, 0.3348], ["N", "2a", 0, 0.3715, 0], ["N", "4c", 0.0941, 0.319, 0.5624], ["S", "4c", 0.0671, 0.6203, 0.757]], "relaxed_in": "r²SCAN+rVV10", "starting_structure": "a measured one from the Crystallography Open Database"}, "ground_state": {"method": "r²SCAN+rVV10", "program": "our DFT code", "energy_above_hull_meV_per_atom": 204, "magnetic_order": "none"}, "run_times": {"this_property": ["Our DFT code, r²SCAN+rVV10 single point with density of states (47 atoms, 80 k-points, 704-point k-mesh for the density of states): 3.0 min on 16 vCPUs (AMD EPYC)."]}}